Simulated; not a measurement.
{"material": "amorphous Zr₀.₉Hf₀.₁O₂ on 3C-SiC", "family": "amorphous insulators on silicon, germanium and other cubic channels", "design": {"channel": "3C-SiC", "host": "Zr", "guest": "Hf", "share": 0.1, "nitrogen": 0}, "what": "one cell of amorphous Zr₀.₉Hf₀.₁O₂", "formula": "Hf3Zr30O66", "method": "Quenched from the melt with the learned potential PET-MAD, which also gave the vibrations, and relaxed with its cell in r²SCAN (our DFT code). The gap with vibrations is from one snapshot, so its difference from the gap at rest is noisy. A gap is at Γ. It passes over one filled level for every 20 anions, and up to as many empty ones that are spread over fewer than ten atoms. The optical permittivity is from r²SCAN in VASP.", "check_against_measurements": {"summary": "This method failed its check, against internal photoemission from one group on 12 channels and photoemission from seven groups on silicon. Between channels, a change in the insulator's conduction edge over the channel's valence edge was 0.68 eV off (root mean square), where 0.5 was allowed and predicting no change gives 0.70. A change of insulator was 0.69 eV off for electrons, against 0.64, and 0.87 for holes, against 0.92. Without silica, both were about twice as far off as predicting no change. Against internal photoemission, the conduction edges of insulators other than silica lay 0.5 eV too low on silicon, on average, and 0.5 eV too high on germanium. Barriers for holes were 0.7 eV too high on average, and Al₂O₃'s and HfO₂'s on silicon 0.9 to 2.3 eV too high. Nine of the alloy channels weren't compared, SiGe among them. The channel's gap, which the barrier for electrons subtracts, is unchecked, as are the density, the permittivity and the bonds.", "properties": {}}, "caveats": ["By our own rule, a cell is partly crystallised if its cations' strongest Bragg peak is over half a perfect crystal's. Glassy ones have 0.15 to 0.4 of it, and some lie between.", "The hybrid's gaps of these glasses can miss those of real films by about 2 eV either way. Silica's is 9.9 eV against a measured 8.9 (Afanas'ev and Stesmans, 2000)."], "quench_ps": 13.8, "partly_crystallised": false, "density_g_cm3": 5.444, "optical_permittivity_zz": 4.373, "gap_ev": {"r2scan": 4.284, "hse06": 5.358, "dielectric_dependent_pbe0": 5.923, "dielectric_dependent_pbe0_with_vibrations": 5.541}, "cations": {"Hf": {"anions_around": 6.333, "median_bond_angstrom": 2.087}, "Zr": {"anions_around": 6.5, "median_bond_angstrom": 2.135}}, "largest_force_left_ev_angstrom": 0.049, "structure_from_learned_potential": {"lattice_angstrom": [[10.983, 0.0, 0.0], [0.0, 10.983, 0.0], [0.0, 0.0, 10.983]], "sites_fractional": [["O", 0.6569, 0.1673, 0.5824], ["O", 0.3115, 0.6767, 0.0226], ["O", 0.9044, 0.0999, 0.1542], ["Hf", 0.7413, 0.5006, 0.1119], ["Zr", 0.8548, 0.7502, 0.0492], ["O", 0.8224, 0.6606, 0.8845], ["Zr", 0.9573, 0.5152, 0.5224], ["Zr", 0.0073, 0.6719, 0.8117], ["O", 0.1929, 0.1865, 0.7946], ["O", 0.9094, 0.5775, 0.0978], ["Zr", 0.2971, 0.6493, 0.2054], ["O", 0.5688, 0.9451, 0.4832], ["O", 0.8232, 0.8348, 0.703], ["Zr", 0.0278, 0.9799, 0.048], ["O", 0.0595, 0.3569, 0.1067], ["O", 0.6197, 0.4989, 0.2863], ["O", 0.751, 0.1635, 0.3604], ["Zr", 0.4762, 0.9863, 0.6517], ["O", 0.9905, 0.8258, 0.9464], ["O", 0.3764, 0.627, 0.38], ["Zr", 0.084, 0.8151, 0.3024], ["Zr", 0.024, 0.5173, 0.2373], ["O", 0.4126, 0.5642, 0.7893], ["O", 0.2967, 0.6519, 0.616], ["O", 0.4303, 0.1341, 0.5314], ["O", 0.7367, 0.1728, 0.9573], ["O", 0.3446, 0.8812, 0.532], ["O", 0.7755, 0.3289, 0.1745], ["Zr", 0.4389, 0.4597, 0.3558], ["O", 0.2675, 0.8211, 0.2862], ["Zr", 0.7511, 0.4856, 0.8046], ["O", 0.1134, 0.6784, 0.1756], ["Zr", 0.238, 0.3432, 0.1298], ["O", 0.0888, 0.8579, 0.4772], ["Hf", 0.7276, 0.3555, 0.3485], ["Zr", 0.8432, 0.1762, 0.5381], ["Zr", 0.4929, 0.2982, 0.6011], ["O", 0.1179, 0.9927, 0.2204], ["O", 0.2361, 0.2201, 0.2734], ["Zr", 0.9097, 0.8225, 0.548], ["O", 0.641, 0.3445, 0.7466], ["O", 0.8829, 0.0086, 0.4741], ["Zr", 0.0426, 0.1102, 0.7393], ["Zr", 0.3426, 0.2348, 0.8644], ["Zr", 0.571, 0.8585, 0.0963], ["Zr", 0.8251, 0.9959, 0.2886], ["O", 0.644, 0.6192, 0.7331], ["O", 0.3241, 0.3981, 0.9526], ["O", 0.1139, 0.5317, 0.838], ["O", 0.3507, 0.3501, 0.7098], ["O", 0.0377, 0.6957, 0.6339], ["O", 0.7139, 0.6935, 0.1661], ["O", 0.8373, 0.5147, 0.3141], ["O", 0.2117, 0.4799, 0.2606], ["O", 0.8241, 0.3609, 0.5058], ["O", 0.4782, 0.7534, 0.2103], ["Zr", 0.3239, 0.8419, 0.9196], ["Zr", 0.5587, 0.0994, 0.3924], ["O", 0.5528, 0.2921, 0.3832], ["O", 0.0488, 0.1923, 0.5613], ["Zr", 0.2018, 0.824, 0.637], ["O", 0.3085, 0.1825, 0.0479], ["O", 0.4258, 0.957, 0.0521], ["O", 0.2055, 0.9524, 0.0126], ["O", 0.8263, 0.4069, 0.9583], ["O", 0.4061, 0.4832, 0.1589], ["O", 0.575, 0.7101, 0.458], ["O", 0.0318, 0.6345, 0.3869], ["O", 0.859, 0.1564, 0.7211], ["O", 0.9017, 0.5089, 0.7077], ["O", 0.529, 0.4732, 0.5356], ["O", 0.3302, 0.9389, 0.7608], ["O", 0.8306, 0.8189, 0.369], ["O", 0.9323, 0.8674, 0.1767], ["O", 0.5236, 0.8049, 0.6869], ["O", 0.6546, 0.9696, 0.2377], ["O", 0.9949, 0.1223, 0.9312], ["Zr", 0.6804, 0.1596, 0.7904], ["Zr", 0.675, 0.7974, 0.8034], ["O", 0.4827, 0.1614, 0.7681], ["O", 0.0226, 0.3822, 0.3756], ["O", 0.0619, 0.9438, 0.694], ["O", 0.1872, 0.7601, 0.8158], ["Zr", 0.4406, 0.5545, 0.9668], ["O", 0.3349, 0.355, 0.4672], ["Zr", 0.8837, 0.2445, 0.0346], ["Zr", 0.4918, 0.6365, 0.6242], ["Zr", 0.4407, 0.8284, 0.3846], ["Hf", 0.1611, 0.2982, 0.4502], ["O", 0.7236, 0.8647, 0.9826], ["O", 0.6288, 0.9831, 0.7715], ["O", 0.1272, 0.439, 0.5784], ["O", 0.8224, 0.6491, 0.5192], ["Zr", 0.7235, 0.6658, 0.3627], ["O", 0.4227, 0.0125, 0.2991], ["O", 0.5103, 0.7603, 0.9379], ["Zr", 0.2404, 0.5045, 0.715], ["Zr", 0.2902, 0.0432, 0.173], ["O", 0.6187, 0.5168, 0.9791]]}, "structure_after_r2scan": {"lattice_angstrom": [[11.044, -0.093, -0.08], [-0.093, 10.948, -0.129], [-0.08, -0.129, 10.922]], "sites_fractional": [["O", 0.6599, 0.1685, 0.58], ["O", 0.3083, 0.6787, 0.0243], ["O", 0.9098, 0.1009, 0.1563], ["Hf", 0.7357, 0.4976, 0.1101], ["Zr", 0.8528, 0.7492, 0.0516], ["O", 0.8199, 0.661, 0.8851], ["Zr", 0.9561, 0.5215, 0.522], ["Zr", 0.0058, 0.6704, 0.8125], ["O", 0.1946, 0.182, 0.7926], ["O", 0.9031, 0.5771, 0.1013], ["Zr", 0.2941, 0.6465, 0.2066], ["O", 0.5691, 0.9433, 0.4855], ["O", 0.8227, 0.8372, 0.7056], ["Zr", 0.0308, 0.9806, 0.0506], ["O", 0.0543, 0.3569, 0.1013], ["O", 0.62, 0.4941, 0.2807], ["O", 0.7548, 0.1657, 0.3604], ["Zr", 0.4745, 0.9842, 0.6525], ["O", 0.9903, 0.8236, 0.9507], ["O", 0.3807, 0.6207, 0.381], ["Zr", 0.0854, 0.8135, 0.3033], ["Zr", 0.0209, 0.5147, 0.2361], ["O", 0.4137, 0.5656, 0.7883], ["O", 0.2927, 0.6483, 0.6194], ["O", 0.4337, 0.1309, 0.5311], ["O", 0.7381, 0.1679, 0.9588], ["O", 0.3466, 0.8741, 0.5342], ["O", 0.7792, 0.329, 0.1746], ["Zr", 0.4393, 0.453, 0.3521], ["O", 0.2666, 0.8111, 0.2975], ["Zr", 0.7487, 0.4882, 0.8032], ["O", 0.1113, 0.6752, 0.1745], ["Zr", 0.2357, 0.3464, 0.1213], ["O", 0.0906, 0.8593, 0.479], ["Hf", 0.728, 0.3549, 0.3482], ["Zr", 0.8453, 0.1827, 0.5401], ["Zr", 0.4949, 0.2977, 0.6], ["O", 0.1282, 0.9887, 0.2206], ["O", 0.236, 0.222, 0.2603], ["Zr", 0.9128, 0.8298, 0.5522], ["O", 0.638, 0.3449, 0.7445], ["O", 0.885, 0.0133, 0.4763], ["Zr", 0.0403, 0.1093, 0.7416], ["Zr", 0.3453, 0.236, 0.8599], ["Zr", 0.571, 0.8573, 0.0981], ["Zr", 0.8292, 0.997, 0.2905], ["O", 0.6426, 0.6192, 0.7285], ["O", 0.315, 0.4045, 0.9421], ["O", 0.1102, 0.5308, 0.8397], ["O", 0.3512, 0.3475, 0.7048], ["O", 0.0357, 0.6959, 0.6334], ["O", 0.7112, 0.693, 0.1664], ["O", 0.8372, 0.5157, 0.3208], ["O", 0.2084, 0.4785, 0.2573], ["O", 0.8242, 0.3659, 0.5079], ["O", 0.4752, 0.7528, 0.2093], ["Zr", 0.3226, 0.8437, 0.9217], ["Zr", 0.5645, 0.0968, 0.3947], ["O", 0.5533, 0.2884, 0.3793], ["O", 0.0472, 0.1958, 0.5635], ["Zr", 0.2017, 0.8199, 0.6375], ["O", 0.3205, 0.1903, 0.0433], ["O", 0.4294, 0.958, 0.0526], ["O", 0.2074, 0.9608, 0.0085], ["O", 0.8195, 0.4041, 0.9562], ["O", 0.4017, 0.4813, 0.1545], ["O", 0.5777, 0.7105, 0.4581], ["O", 0.0341, 0.6344, 0.387], ["O", 0.8596, 0.1622, 0.7238], ["O", 0.9, 0.5128, 0.7088], ["O", 0.5287, 0.4715, 0.5328], ["O", 0.3295, 0.9366, 0.7619], ["O", 0.8333, 0.8207, 0.3708], ["O", 0.9343, 0.8697, 0.1792], ["O", 0.521, 0.8035, 0.6905], ["O", 0.6571, 0.9686, 0.2419], ["O", 0.997, 0.1208, 0.9329], ["Zr", 0.6818, 0.1613, 0.7903], ["Zr", 0.6757, 0.7991, 0.8027], ["O", 0.4846, 0.1598, 0.7678], ["O", 0.021, 0.3808, 0.3739], ["O", 0.0578, 0.9416, 0.6925], ["O", 0.1842, 0.7597, 0.8173], ["Zr", 0.4395, 0.5604, 0.9669], ["O", 0.3336, 0.3505, 0.4613], ["Zr", 0.8864, 0.2447, 0.0358], ["Zr", 0.488, 0.6366, 0.6198], ["Zr", 0.4419, 0.8266, 0.3848], ["Hf", 0.1567, 0.3031, 0.455], ["O", 0.7229, 0.8632, 0.9858], ["O", 0.631, 0.9843, 0.7688], ["O", 0.1275, 0.4414, 0.58], ["O", 0.8247, 0.6542, 0.521], ["Zr", 0.7245, 0.667, 0.3639], ["O", 0.4236, 0.0111, 0.2994], ["O", 0.5082, 0.7572, 0.9398], ["Zr", 0.2417, 0.5021, 0.7239], ["Zr", 0.2957, 0.053, 0.1704], ["O", 0.6144, 0.515, 0.9765]]}, "run_times": ["r²SCAN and HSE06 on the channel's crystal in our DFT code (8 atoms): 9 s on 16 vCPUs (AMD EPYC).", "melt, quench and vibrations of the glass with PET-MAD, 6 runs (99 atoms): 2,124 to 2,845 s each on 4 vCPUs (AMD EPYC).", "r²SCAN relaxation of the glass in our DFT code, 6 runs (99 atoms): 138 to 307 s each on 16 vCPUs (AMD EPYC).", "levels of the glass in our DFT code, once with HSE06 and twice with dielectric-dependent PBE0, 6 runs (99 atoms): 221 to 571 s each on 16 vCPUs (AMD EPYC, Intel Xeon).", "melt and quench of the insulator on the channel with PET-MAD, 10 runs (231 atoms): 583 to 1,008 s each on 16 vCPUs (AMD EPYC, Intel Xeon).", "r²SCAN relaxation of the stack in our DFT code, 10 runs (231 atoms): 74 to 255 s each on 16 vCPUs (AMD EPYC, Intel Xeon)."]}